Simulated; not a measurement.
{"fragment": "MoH2", "formula": "MoH2", "face": "tetragonal MoSi₂(112)", "about": "Part of a network of reactions for the thermal atomic layer deposition of MoSi2 on itself. The slab was cut from the crystal at rev-vdW-DF2's lattice (a = 3.215, c = 7.867 Å), and is 8.3 Å thick, with its lowest 57% of atoms held and Si outermost. In rev-vdW-DF2 it had the lowest surface energy of 19 endings of 9 low-index faces that aren't polar, each in its smallest cell, at chemical potentials midway between those of the film's equilibria with its two neighbouring solids. In rev-vdW-DF2's tests of this slab with Cl, CO and an adatom, a finer k-mesh than the energies' moved an energy of adsorption by up to 0.02 eV (1.8%), a wider cell (where the site was the same) by 0.03 eV (2.3%), and more held layers by 0.09 eV (7.4%), where the percentages are of those energies' mean size. Its outer atoms shift off their symmetric places, in patterns that lie within 0.02 eV a cell of one another. The film is taken to be this form of the crystal, though it may grow in another, or be amorphous.", "method": "Plane-wave PAW DFT. rev-vdW-DF2 made the structures and vibrations, from starts that learned potentials proposed, and r²SCAN+rVV10, optB88-vdW and RPBE are single points on those structures. optB88-vdW is close kin to rev-vdW-DF2, so their agreement shows little, and RPBE has no dispersion, so it binds large fragments too weakly. A star marks what is adsorbed. Each fragment is alone in its cell on a clean face, where a film that grows is crowded and rough. Energies are electronic, with no zero-point energy unless they say so. The slab is Mo24Si60, with its lowest 48 atoms held, in a cell of 1.24 nm² by 22.5 Å, with a dipole correction. Its k-mesh is 2×2 shifted for structures and 3×3 for energies, which are extrapolated from a Gaussian smearing of 0.2 eV. Each energy had a search for lower electronic states. rev-vdW-DF2's also tested for a magnet, and the other methods have spin only where it found one. Free molecules and solids were relaxed in rev-vdW-DF2 too, in cells and meshes of their own, and each method has one cutoff for them and the slab. Atoms count as bonded within 1.22 times the sum of their covalent radii plus 0.1 Å, and hollows of different stacking aren't told apart. Wavenumbers are with the slab held still, so by the reduced mass the stretch of a bond to one of its atoms is too low, by up to about half where that atom is much the lighter.", "search": "The learned potential PET-MAD relaxed 32 starts, which were made by docking it at random sites. It then tried 16 changes to the lowest. Another learned potential relaxed 96 more starts. DFT relaxed 2 of the proposed structures.", "known_errors": ["Against 9 binding energies of H, O and small molecules on Ru, Rh and Ir, derived from measurements, the mean absolute error was 0.33 eV (29% of the mean size) in rev-vdW-DF2, 0.49 (43%) in r²SCAN+rVV10, 0.33 (29%) in optB88-vdW and 0.29 (25%) in RPBE. In rev-vdW-DF2, all of them were too strong. RPBE's error is mostly that of NH₃ and two alkanes, which it binds too weakly or not at all. In rev-vdW-DF2, 7 differences between them of over 0.2 eV (0.61 on average) were 25% off, and 100% had the right sign. So rev-vdW-DF2 missed our pass mark (0.2 eV and 25%, with differences under 50% off and 85% right in sign). Trends between faces are barely tested. No measured case had a halogen, a precursor or a large ligand, or was on Mo or a compound.", "In all 26 whole reactions that were checked against tabulated enthalpies (of metal halides, carbonyls and RuO₄), all four methods put the way from the gaseous precursor to the film too far uphill, by a mean 1.6 to 1.9 eV a molecule (47% to 57% of the mean size). Their spread doesn't show this error, and how it's shared among the steps is unknown.", "A random 75 early fragments were searched again, about three times as hard and from another seed. In rev-vdW-DF2 that found a state over 0.1 eV lower (3% of a mean formation energy) in 6 of them, by at most 0.8 eV. The larger ones among them had had about 50 to 65 starts on PET-MAD, where later ones have 112."], "first_starts_that_became_something_else_on_PET-MAD": {"Mo(H2)*": 1}, "formation_energy_eV": {"reaction": "Mo(solid) + H2(g) → MoH2*", "rev-vdW-DF2": -0.17, "r²SCAN+rVV10": -0.46, "optB88-vdW": -0.11, "RPBE": -0.17, "range": "0.35 eV, 154% of their mean size (0.35 eV without RPBE)", "signs": "agree"}, "in_rev-vdW-DF2": {"bonded": "Mo to 2 Mo and 5 Si; H to 1 Si (×2)", "bonds_to_the_slab_Å": {"Mo1–Si(s)": [2.4, 2.42, 2.47, 2.5, 2.51], "Mo1–Mo(s)": [3.22, 3.24], "H2–Si(s)": [1.72], "H3–Si(s)": [1.74]}, "own_bonds_Å": {"Mo1–H2": 1.93, "Mo1–H3": 1.92}, "bader_charge_e": -0.84, "bader_charges_e": {"Mo1": 0.17, "H2": -0.51, "H3": -0.5}, "work_function_eV": {"clean": 4.58, "with_it": 4.57}, "d_band_centre_of_the_bonded_atoms_when_clean_eV": -0.28, "largest_move_of_a_slab_atom_Å": 0.34, "wavenumbers_cm-1": "189 204 233 504 525 757 787 1308 1340", "poses_and_their_eV_above_it_on_the_structures_mesh": [["Mo to 2 Mo and 5 Si; H to 1 Si (×2)", 0.0], ["Mo to 2 Mo and 5 Si; H to 1 Si (×2)", 0.41]], "structure_Å": "Mo1 0.00 0.00 0.70; H2 0.40 -1.63 1.66; H3 -1.61 0.38 1.68; Si(s) 0.07 0.10 -1.77; Mo(s) 2.53 -0.69 -1.16; Mo(s) -0.73 2.55 -1.16; Si(s) 1.62 1.60 -0.34; Si(s) -1.55 -1.54 -0.52; Si(s) 0.83 -2.19 0.09; Si(s) -2.18 0.83 0.10"}, "run_times": ["a search for a fragment's poses with the learned potential PET-MAD (87 atoms): 228 s on 16 vCPUs (Intel Xeon).", "relaxations with a learned potential, and not DFT (87 atoms): 15 s on one shared H100.", "rev-vdW-DF2 relaxation of a slab, 3 runs (84 to 87 atoms): 23 to 519 s each on 16 vCPUs (AMD EPYC, Intel Xeon).", "rev-vdW-DF2 single point on a slab, with a search for lower electronic states, 3 runs (84 to 87 atoms): 14 to 151 s each on 16 vCPUs (AMD EPYC).", "r²SCAN+rVV10 single point on a slab, with a search for lower electronic states, 2 runs (84 to 87 atoms): 67 to 90 s each on 16 vCPUs (AMD EPYC).", "optB88-vdW single point on a slab, with a search for lower electronic states, 2 runs (84 to 87 atoms): 36 to 46 s each on 16 vCPUs (AMD EPYC, Intel Xeon).", "RPBE single point on a slab, with a search for lower electronic states, 2 runs (84 to 87 atoms): 15 to 19 s each on 16 vCPUs (AMD EPYC).", "rev-vdW-DF2 force constants of an adsorbate by finite differences in the DFT code (87 atoms): 204 s on 16 vCPUs (AMD EPYC)."]}